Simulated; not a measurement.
{"property": "capture of carriers at a defect's level", "host": "4H-SiC", "formula": "SiC", "space_group": "P6_3mc", "defect": "Ga on a site of Si next to an interstitial O", "symbol": "Ga_Si–O_i", "level": "(+1/0)", "lies_on": "the quasi-cubic site of Si", "series": ["Capture at the levels of Ga_Si–O_i in 4H-SiC", "Capture at the (+1/0) level of Ga_Si in 4H-SiC, alone and with a neighbouring defect", "Capture at the (+1/0) level of O_i in 4H-SiC, alone and with a neighbouring defect"], "method": "Every value is calculated by DFT, and not measured, in our plane-wave PAW DFT code. Each is under its method's name: the screened hybrid HSE06; DD-r²SCAN, which is r²SCAN with a share of 1/ε∞ = 0.151 of unscreened exact exchange; the middle-range hybrid HISS; or plain r²SCAN, whose gap is too narrow. The cell has 160 sites, on r²SCAN's lattice, with a shifted 2×2×2 k-mesh and smooth cutoffs centred on 510 eV (HSE06 and HISS) and 540 eV (DD-r²SCAN and r²SCAN). Each charge's start came from a search of many sites, shapes and spins in r²SCAN and HSE06, on an earlier build, or from further HSE06 relaxations that bettered it. HSE06 relaxed those starts. To find two states that a downhill path joins, one charge's structure is then given the other charge and relaxed. Each method relaxed both states at those spins, and followed each along the line through the minima, with closed shells kept unpolarised. Lower electronic states were searched for at both minima's structures, and not at the other points. The points take a looser SCF tolerance than the default, which moved a test's energy by under 0.2 meV. Where the carrier leaves its orbital on the defect, the difference of the two curves is extended as a straight line. Levels have Kumagai and Oba's correction (Phys. Rev. B 89, 195205), and count from that method's own band edges. The ions beyond the cell are added, as a second vibration that a point charge displaces, to the relaxation energies, Huang–Rhys factors, light, barriers and cross-sections. Cross-sections follow Alkauskas, Yan and Van de Walle (Phys. Rev. B 90, 075202), on each method's anharmonic curves. All take HSE06's electron–phonon coupling with the bands within 26 meV of the edge, uncorrected for the cell's charge, and a point charge's Sommerfeld factor at HSE06's harmonic mean mass. That analysis is by our own code. There is no spin–orbit coupling, dispersion term, vibrational entropy or narrowing of the gap by vibrations.", "lab_check": {"result": "This kind missed most of the marks that were set before it was compared with measurements. Only its levels passed. The figures are HSE06's, mostly for Si, Ge and GaN, and no gate oxide or silicon nitride was checked.", "levels": "Passed in HSE06 and DD-r²SCAN, and missed in the other two. 55 of 57 were found, and missed by 0.13 eV on average (10% of the gap), and by up to 0.67. DD-r²SCAN's missed by 0.13, HISS's by 0.18 and r²SCAN's by 0.28. Differences within a host missed by 0.14 eV, which is 90% of their mean size, though those over 0.2 eV had the right sign in 93% of pairs. The only three in oxides (Ga₂O₃ and ZnO) were all about 0.4 eV too shallow (34 to 71% of their depth). HSE06's gaps of GaN and AlN are 8% too narrow, and the other hybrids' 5 to 16% too wide. Oxides' gaps may be further off.", "relaxation_energies": "Missed. 20 were too large by 0.17 eV on average (53% of the measured mean), as an offset and not a factor, and the other hybrids' were larger still. In GaN about 0.07 eV of that comes from how the measured ones are defined. Changes within a host were good to 28%, and those over 0.1 eV had the right sign in 96% of pairs. Ten phonon energies were 37% too low, largely as they leave out the ions beyond the cell.", "light": "Missed. All 16 energies were too low, by 0.45 eV on average (17%; DD-r²SCAN's missed by 12% and HISS's by 11%) and by up to 1.3 in ZnO, though changes over 0.2 eV within a host all had the right sign. Ten widths in GaN were within 11% on average, but their order was unreliable.", "cross_sections": "Missed badly. 30 of 44 got a value. The 16 that release under three times their relaxation energy were off by a median factor of 10, and by up to 10⁵. The other 14 were off by a median factor of about 6,000, and by up to 10¹⁰ or more, nearly all too low, as were all 7 at attractive centres.", "barriers": "Missed. The cross-sections' own had a value for only 11, which missed by 0.02 eV on average, or as much as their size. Of the 16 classical barriers on the curves, 8 were under 0.1 eV, and the rest were 0.12 to 2.3 eV. So a high barrier or a small cross-section here doesn't show that the real capture is slow."}, "known_error": "A random sample, of 69 levels of 25 defects, was repeated in HSE06 in a cell about twice as large, at one k-point. In gaps over 2 eV the levels moved by 0.3% of the gap on average, the relaxation energies by 1.5% of their mean and the barriers by 5% of theirs. In narrower gaps those were 1.3%, 7% and 27%, the last mostly in a few cases. Cross-sections typically moved under twofold, but at worst by over 10⁵ (in Ge). By the later, fuller set of those repeats, about one in nine distances between the minima, and one in seven Huang–Rhys factors, moved by 10% or more. Searching 26 crossings in all coordinates changed their barriers by about 20% of their mean, and lowered 5 by over 0.1 eV. In a small cell, VASP's HSE06 repeated 172 sums of the two relaxation energies to 0.3% of their mean in the wider gaps, and to 0.5% in the narrower. In one more it ended in another electronic state, and was 55% higher. A barrier that rests on an extended curve is rough. Searching 61 defects again, with three times the random moves, found a lower state at 7 of their 183 stable charges (4%).", "definitions": "Q is the mass-weighted distance along the straight line from the higher charge's minimum (x = 0) to the lower's (x = 1). A charge's relaxation energy is its energy at the other's structure above its own minimum. Its phonon energy is from the cell's curvature along Q about that minimum, and its Huang–Rhys factor counts the phonons in its relaxation. A barrier on the curves is the least classical energy at which the two states meet, with the carrier at its band's edge. Tunnelling or a crossing off the line can make a real activation energy far lower, and a repulsive centre's field adds to it. Marcus's is (released − λ)²/4λ, for the mean relaxation energy λ, where the two are within twofold. A capture is inverted if it releases more than the final charge's relaxation energy. Light's energies are vertical ones, between the level and that band's edge. They're given where they lie in the gap and both charges keep the carrier on the defect, and don't show that it glows. A width is at half height, for a Gaussian. It takes one vibration along the line for all those in the cell, and so is narrower than they would give wherever soft and stiff ones both take part. A cross-section is for direct capture by many phonons alone, into one final structure, and is the coefficient over √(3kT/m), with the density-of-states mass. It leaves out capture through excited or hydrogen-like states, other vibrations, Auger capture and light, so a real one can be far larger. The carrier is taken to be in its band, though many oxides trap holes by themselves. A host's atom between the sites, with an empty site beside it, has sometimes just swung aside by about 1 Å, with its bonds whole. A small v is a vacancy.", "band_gap_eV": {"HSE06": 3.14, "DD-r²SCAN": 3.5, "HISS": 3.68, "r²SCAN": 2.61}, "level_above_valence_band_eV": {"HSE06": 0.56, "DD-r²SCAN": 0.57, "HISS": 0.68, "r²SCAN": 0.2}, "distance_between_the_minima_u½Å": {"HSE06": 0.97, "DD-r²SCAN": 0.91, "HISS": 1.0, "r²SCAN": 0.82}, "longest_move_of_an_atom_Å": {"HSE06": 0.11, "DD-r²SCAN": 0.11, "HISS": 0.12, "r²SCAN": 0.09}, "part_of_each_relaxation_energy_from_ions_beyond_the_cell_eV": 0.09, "states": [{"charge": 1, "net_spin_μB": 0, "structure_in_HSE06": "One O lies 0.74 Å from a 4-fold site of C, with 1 C at 1.29 Å, 1 Si at 1.70 Å and 1 Ga at 2.11 Å. One Ga lies 0.34 Å from a 4-fold site of Si, with 3 C at 1.93 to 1.96 Å and 1 O at 2.11 Å. Those two atoms are 2.11 Å apart. Of the host's other atoms, these have drawn apart: Si–C from 1.90 to 2.66 Å.", "relaxation_energy_eV": {"HSE06": 0.43, "DD-r²SCAN": 0.42, "HISS": 0.52, "r²SCAN": 0.33}, "phonon_energy_meV": {"HSE06": 58, "DD-r²SCAN": 60, "HISS": 62, "r²SCAN": 57}, "Huang_Rhys_factor": {"HSE06": 6.7, "DD-r²SCAN": 6.2, "HISS": 7.7, "r²SCAN": 5.0}}, {"charge": 0, "net_spin_μB": 1, "structure_in_HSE06": "One O lies 0.84 Å from a 4-fold site of C, with 1 C at 1.35 Å, 1 Si at 1.64 Å and 1 Ga at 2.01 Å. One Ga lies on a 4-fold site of Si, with 4 C at 1.94 to 2.44 Å and 1 O at 2.01 Å. Those two atoms are 2.01 Å apart. Of the host's other atoms, these have drawn apart: Si–C from 1.90 to 2.63 Å.", "relaxation_energy_eV": {"HSE06": 0.52, "DD-r²SCAN": 0.51, "HISS": 0.62, "r²SCAN": 0.41}, "phonon_energy_meV": {"HSE06": 62, "DD-r²SCAN": 65, "HISS": 66, "r²SCAN": 62}, "Huang_Rhys_factor": {"HSE06": 7.7, "DD-r²SCAN": 7.2, "HISS": 8.8, "r²SCAN": 5.9}}], "electron_capture": {"reaction": "Ga_Si–O_i(+1) + e⁻ → Ga_Si–O_i(0)", "centre": "attractive", "energy_released_eV": {"HSE06": 2.58, "DD-r²SCAN": 2.93, "HISS": 3.0, "r²SCAN": 2.4}, "barrier_rests_on_an_extended_curve_in": "HSE06, DD-r²SCAN, HISS and r²SCAN", "Marcus's_barrier_eV": {"HSE06": 2.31, "DD-r²SCAN": "over 2.5", "HISS": "over 2.5", "r²SCAN": "over 2.5"}, "emitted_light_eV": {"HSE06": 2.06, "DD-r²SCAN": 2.42, "HISS": 2.38, "r²SCAN": 2.0}, "its_width_at_0_K_eV": {"HSE06": 0.47, "DD-r²SCAN": 0.48, "HISS": 0.52, "r²SCAN": 0.43}, "absorbed_light_that_frees_the_carrier_eV": {"HSE06": 3.01, "DD-r²SCAN": 3.35, "HISS": 3.52}, "doubts_on_the_cross_section": "In HSE06 the capture releases over three times its relaxation energy, where one vibration gives far too little, and other routes usually take over. An attractive centre often captures much faster through its hydrogen-like states.", "direct_multiphonon_cross_section_at_300_K_cm²": {"HSE06": "under 1e-24", "DD-r²SCAN": "under 1e-24", "HISS": "under 1e-24", "r²SCAN": "under 1e-24"}, "in_HSE06": {"coupling_eV_per_u½Å": 0.016, "coupling_taken_at": "Ga_Si–O_i(0)", "Sommerfeld_factor_at_300_K": 9.5}}, "hole_capture": {"reaction": "Ga_Si–O_i(0) + h⁺ → Ga_Si–O_i(+1)", "centre": "neutral", "energy_released_eV": {"HSE06": 0.56, "DD-r²SCAN": 0.57, "HISS": 0.68, "r²SCAN": 0.2}, "barrier_on_the_curves_eV": {"HSE06": 0.01, "DD-r²SCAN": 0.02, "HISS": 0.02, "r²SCAN": 0.01}, "Marcus's_barrier_eV": {"HSE06": 0.0, "DD-r²SCAN": 0.01, "HISS": 0.01, "r²SCAN": 0.02}, "emitted_light_eV": {"HSE06": 0.13, "DD-r²SCAN": 0.15, "HISS": 0.16}, "absorbed_light_that_frees_the_carrier_eV": {"HSE06": 1.08, "DD-r²SCAN": 1.08, "HISS": 1.3, "r²SCAN": 0.61}, "direct_multiphonon_cross_section_at_300_K_cm²": {"HSE06": 2.2e-16, "DD-r²SCAN": 1.8e-16, "HISS": 2e-16, "r²SCAN": 1.3e-16}, "its_range_among_the_hybrids_in_decades": 0.1, "in_HSE06": {"coupling_eV_per_u½Å": 0.0082, "coupling_taken_at": "Ga_Si–O_i(+1)", "Sommerfeld_factor_at_300_K": 1.0, "coefficient_at_300_K_cm³_per_s": 2e-09, "cross_section_cm²": {"150 K": 3e-16, "450 K": 1.8e-16}, "its_activation_energy_near_300_K_eV": -0.01}}, "agreement_between_methods": {"the_level_lies": {"in the gap's lower half": "HSE06, DD-r²SCAN, HISS and r²SCAN"}, "the_lower_barrier_on_the_curves_is": {"the hole's": "HSE06, DD-r²SCAN, HISS and r²SCAN"}, "the_electron's_capture_is": {"inverted": "HSE06, DD-r²SCAN, HISS and r²SCAN"}, "the_hole's_capture_is": {"inverted": "HSE06, DD-r²SCAN and HISS", "not inverted": "r²SCAN"}, "range_of_λ_among_the_hybrids_as_percent_of_its_mean": 21}, "atoms_in_HSE06": {"orbital_that_takes_the_carrier": "By Löwdin's projections at x = 0.5 and one k-point, which can make like atoms differ, it has 58% on C1 (mostly p), 10% on O1 (mostly p) and 6% on C4 (mostly p), and 4% on the half of the atoms that is furthest from the defect.", "bonds_and_near_distances_that_change_most_Å_from_+1_to_0": ["C1–Ga1 2.573 → 2.437", "O1–Ga1 2.109 → 2.015", "C1–O1 1.287 → 1.350", "Si1–O1 1.700 → 1.643", "Si3–C1 1.855 → 1.814", "C1–Si2 1.852 → 1.814"], "columns": "atom | place at x = 0, in Å from the defect's middle | move to x = 1, in Å | moments at x = 0 and 1, in μB | Bader charges likewise", "nearest_atoms": ["O1 | 0.00 -0.84 -0.64 | 0.00 0.10 -0.05 | 0.00 0.12 | -1.46 -1.48", "Ga1 | 0.00 0.84 0.64 | 0.00 -0.07 -0.01 | 0.00 0.03 | 1.37 1.43", "C1 | 0.00 -1.71 0.30 | 0.00 0.07 0.01 | 0.00 0.50 | -0.45 -0.94", "Si1 | -0.01 -1.19 -2.31 | 0.00 0.01 0.03 | 0.00 0.02 | 2.96 2.97", "C2 | 1.65 1.47 -0.11 | 0.00 0.01 0.00 | 0.00 0.00 | -2.59 -2.62", "C3 | -1.66 1.47 -0.11 | 0.01 0.00 0.00 | 0.00 0.00 | -2.59 -2.62", "C4 | 0.00 0.45 2.56 | 0.00 0.03 0.02 | 0.00 0.04 | -2.54 -2.59", "Si2 | 1.70 -2.29 0.73 | -0.06 0.01 -0.03 | 0.00 0.05 | 2.88 2.89", "Si3 | -1.71 -2.30 0.72 | 0.05 0.02 -0.02 | 0.00 0.05 | 2.87 2.89"]}, "curves_in_HSE06": {"columns": "x | Q in u½Å | the cell's energy in eV above its own minimum, of Ga_Si–O_i(+1) | of Ga_Si–O_i(0). Brackets mark a point that the curve leaves out, as one charge's electrons are changing their state there or before it, and a dash one that wasn't obtained.", "points": ["-2.51 | -2.42 | 2.606 | (5.046)", "-1.86 | -1.80 | 1.408 | 3.511", "-1.24 | -1.20 | 0.611 | 2.173", "-0.62 | -0.60 | 0.148 | 1.139", "0.00 | 0.00 | 0.000 | 0.432", "0.25 | 0.24 | 0.023 | 0.243", "0.50 | 0.48 | 0.090 | 0.108", "0.75 | 0.72 | 0.198 | 0.027", "1.00 | 0.97 | 0.345 | 0.000", "1.57 | 1.52 | 0.814 | 0.137", "2.20 | 2.12 | 1.502 | 0.591", "2.86 | 2.76 | (2.387) | 1.380", "3.60 | 3.48 | (3.534) | 2.560"]}, "host_crystal": {"primitive_cell_Å": ["3.0779 0.0000 0.0000", "-1.5390 2.6655 0.0000", "0.0000 0.0000 10.0772"], "supercell_matrix": [[0, 4, 0], [2, -1, -1], [-5, -2, 0]], "nearest_image_Å": 12.3, "means_over_directions_in_r²SCAN": {"optical_permittivity": 6.64, "static_permittivity": 10.0, "mean_longitudinal_optical_phonon_meV": 121}, "masses_of_one_band_and_valley_in_HSE06": {"electron": {"density_of_states": 0.35, "harmonic_mean": 0.34}, "hole": {"density_of_states": 1.6, "harmonic_mean": 0.68}}}, "run_times": ["HSE06 relaxation and search for lower electronic states in our DFT code, 3 runs (161 atoms): 27 to 36 s each on one H100.", "HSE06 in our DFT code: both charges' relaxations, the points of both curves, and the searches for lower electronic states (161 atoms): 233 s on one H100.", "HSE06 relaxation of the perfect supercell, and band edges in the primitive cell, in our DFT code (160 atoms): 17 s on one H200.", "HSE06 electron–phonon couplings with the band edges in our DFT code (161 atoms): 149 s on one H100.", "DD-r²SCAN in our DFT code: both charges' relaxations, the points of both curves, and the searches for lower electronic states (161 atoms): 349 s on one H100.", "DD-r²SCAN relaxation of the perfect supercell, and band edges in the primitive cell, in our DFT code (160 atoms): 22 s on one H200.", "HISS in our DFT code: both charges' relaxations, the points of both curves, and the searches for lower electronic states (161 atoms): 265 s on one H100.", "HISS relaxation of the perfect supercell, and band edges in the primitive cell, in our DFT code (160 atoms): 24 s on one H200.", "r²SCAN in our DFT code: both charges' relaxations, the points of both curves, and the searches for lower electronic states (161 atoms): 1,402 s on 32 vCPUs (Intel Xeon 6975P-C).", "r²SCAN relaxation of the perfect supercell, and band edges in the primitive cell, in our DFT code (160 atoms): 27 s on 32 vCPUs (AMD EPYC)."]}